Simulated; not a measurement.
{"formula": "KNaRuF6", "space_group": "P-31c", "property": "magnetic ground state among collinear orders", "method": {"name": "r²SCAN", "program": "dft", "known_error": "On insulators without a U in our tests, it told rightly whether a magnet has a net moment or is an antiferromagnet in 124 of 135, missed measured ordered moments by 0.4 μB on average, and gave an order to 9 of 22 that really have none. Its competing phases and elements may have used any of our builds. Put on one zero, their energies agreed within 0.13 meV per atom in nine of ten, but about one magnetic run in fifty ended in another state."}, "notes": ["The moments are spins alone, and a site's is that within a sphere whose radius is about 0.4 of its atom's shortest bond. That holds only a third to three quarters of a 4d or 5d ion's spin."], "caution": "Some of these results are doubtful; see the notes after them.", "structure": {"cell": {"a": 5.656, "c": 10.941}, "sites": [["K", "2b", 0, 0, 0], ["Na", "2c", "1/3", "2/3", 0.25], ["Ru", "2d", "2/3", "1/3", 0.25], ["F", "12i", 0.0487, 0.391, 0.6496]], "relaxed_in": "r²SCAN", "starting_structure": "a calculated one from the Alexandria database"}, "values": {"magnetic_order": "ferromagnetic", "kind_of_order_is_decided_in_this_method": false, "net_moment_μB_per_formula_unit": 2.0, "magnetisation_T": 0.15, "site_moments_μB": {"Ru": 1.19, "F": [0.07, 0.04]}, "list_of_orders_from_another_structure_or_filling": [{"order": "spins opposed in half of the Ru–Ru pairs at 5.63 Å and none at 6.35 Å", "energy_meV_per_magnetic_atom": -0.1}, {"order": "spins opposed in half of the Ru–Ru pairs at 5.63 Å and half at 6.35 Å", "energy_meV_per_magnetic_atom": -0.1}, {"order": "spins opposed in none of the Ru–Ru pairs at 5.63 Å and all at 6.35 Å", "energy_meV_per_magnetic_atom": 0.0}, {"order": "parallel spins", "energy_meV_per_magnetic_atom": 0}, {"order": "spins opposed in all of the Ru–Ru pairs at 5.63 Å and none at 6.35 Å", "energy_meV_per_magnetic_atom": 0.0}]}, "ground_state": {"method": "r²SCAN", "program": "dft", "energy_above_hull_meV_per_atom": 21}, "notes_on_the_results": {"notes": ["By their coarse meshes of k-points, the list's energies can be several meV off.", "The runs in the list of orders had another structure, spin state or filling of the orbitals than the ground state, so their energies don't measure the coupling of its spins.", "The lowest orders that were compared lie within 1 meV per magnetic atom of each other, so in this method the crystal would order only below about 10 K, if at all, unless other pairs of spins couple more strongly.", "The magnetic order is undecided, since the lowest states are too close to rank with confidence. One of them has opposed spins and no net moment, and the values are for another.", "No state is clearly lower than this one, of those found from 15 collinear starts. The list's distances and energies, per Ru, are from rougher runs with fewer k-points, on one structure close to the final one. With the two compared states relaxed and with the full k-points, the best other state (spins opposed in half of the pairs at 5.63 Å and half at 6.35 Å) lies 0.1 meV per Ru lower. That is so slight that parallel spins are shown by convention. In the rougher runs, an opposed order at −0.1 meV per Ru has a gap in r²SCAN that is 0.08 eV wider than parallel spins'. The list leaves out further states, from +0.1 up.", "Parallel spins gain 165 meV per Ru on leaving the crystal's symmetry, under which the electrons share a degenerate level's orbitals equally. That comes from filling some of those orbitals rather than others, together with the distortion, and mostly from the filling if the atoms hardly move.", "A distortion to a lower symmetry strains the crystal by up to 0.8% and shifts atoms by up to 0.03 Å, which is averaged out in the structure that is given. Before that averaging, Ru has 6 F (4 at 1.92 and 2 at 1.95 Å).", "Without a U, the gap in r²SCAN of a compound with moments on an open d shell can be several times too narrow.", "The ground state leaves out spin–orbit coupling, which is strong on Ru, and can change or remove the moments, and with them the order and any gap."]}}